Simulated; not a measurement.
{"formula": "KCdF3", "space_group": "Pm-3m", "property": "Seebeck coefficient against doping and temperature", "of": {"carriers": "holes"}, "method": {"name": "Boltzmann equation at a constant relaxation time, on HSE06's bands with spin–orbit coupling, as our own script fitted them to its levels and r²SCAN's", "program": "The DFT code and BoltzTraP2 26.3.1", "known_error": "In our only tests with gaps over 1 eV in r²SCAN, on three oxides and TiCoSb, whose gaps reach 2.2 eV, it fell short of all 14 measured coefficients, typically by a third."}, "notes": ["BoltzTraP2 interpolated the bands from 167 k-points that symmetry leaves distinct, and misses further points near the edges by about 1 meV.", "Each mass is that of one parabolic band with as many holes and the same conductivity or Seebeck coefficient.", "While one sign of carrier conducts, the coefficient depends on how the relaxation time changes with energy, and not on its length. The second set of values has scattering in proportion to the density of states, which in doped crystals missed measurements by more, nearly always falling short, and sometimes had the wrong sign.", "Doping only moves the Fermi level in the static crystal's bands, which is crude at 10²¹ per cm³. Phonon drag and polarons are left out, and whether the crystal can be so doped or so heated isn't calculated.", "The remaining notes are on the crystal's structure and ground state.", "A real form can lie above another if it is made at high pressure or temperature. DFT can also misrank two forms, as r²SCAN puts rutile above anatase, and hcp Co above bcc.", "The gap of a halide in r²SCAN is typically 25 to 35% too narrow, by our tests."], "caution": "Some of these results are doubtful; see the notes after them.", "structure": {"cell": {"a": 4.386}, "sites": [["K", "1a", 0, 0, 0], ["Cd", "1b", 0.5, 0.5, 0.5], ["F", "3c", 0, 0.5, 0.5]], "relaxed_in": "r²SCAN", "starting_structure": "a calculated one from the Materials Project"}, "values": {"net_doping_per_cm3": [1e+18, 1e+19, 1e+20, 1e+21], "seebeck_coefficient_microvolt_per_K": {"300 K": [693, 494, 296, 102], "600 K": [750, 551, 353, 155], "900 K": [782, 584, 385, 187]}, "seebeck_coefficient_with_scattering_by_density_of_states_microvolt_per_K": {"300 K": [691, 493, 295, 103], "600 K": [750, 552, 354, 156], "900 K": [783, 585, 386, 188]}, "conductivity_over_relaxation_time_1e18_per_ohm_m_s": {"300 K": [0.028, 0.28, 2.8, 27], "600 K": [0.027, 0.27, 2.7, 27], "900 K": [0.026, 0.26, 2.6, 26]}, "fermi_level_below_the_valence_band_top_eV": {"300 K": [-0.16, -0.1, -0.03, 0.06], "600 K": [-0.35, -0.23, -0.11, 0.04], "900 K": [-0.56, -0.38, -0.2, 0.01]}, "conductivity_mass_in_electron_masses": {"300 K": [1.0, 1.0, 1.0, 1.0], "600 K": [1.0, 1.0, 1.0, 1.1], "900 K": [1.1, 1.1, 1.1, 1.1]}, "seebeck_mass_in_electron_masses": {"300 K": [4.7, 4.7, 4.6, 3.7], "600 K": [3.6, 3.6, 3.6, 3.2], "900 K": [3.1, 3.1, 3.1, 2.8]}, "highest_power_factor_over_relaxation_time_1e10_W_per_m_K2_s": {"300 K": 35, "600 K": 65, "900 K": 90}, "doping_at_that_power_factor_per_cm3": {"300 K": 4e+20, "600 K": 8e+20, "900 K": 1e+21}, "seebeck_coefficient_at_that_power_factor_microvolt_per_K": {"300 K": 171, "600 K": 171, "900 K": 187}, "gap_of_these_bands_eV": 5.1}, "ground_state": {"method": "r²SCAN", "program": "dft", "energy_above_hull_meV_per_atom": 27, "magnetic_order": "none"}, "notes_on_the_results": {"notes": ["The bands are r²SCAN's, corrected by a fit to HSE06's own levels at 56 k-points. Near the edges the fit misses a point that is left out of it by about 1 meV, on average.", "The bands have a gap of 5.10 eV, against a gap of 3.82 eV in r²SCAN with spin–orbit coupling.", "Within 0.3 eV of their top, the valence bands have maxima at R (one valley, shared by 2 bands). Valleys with a barrier of under 15 meV between them count as one.", "The highest power factor is sought among the dopings of 10¹⁷ to 10²¹ per cm³ that give the coefficient the carriers' own sign, and leave the Fermi level within 0.5 eV of the gap. At 900 K it is still rising at one of those limits.", "The remaining notes are on the crystal's structure and ground state.", "The crystal lies 27 meV per atom above another structure of this formula, a measured one (COD 1530090) in space group Pnma."]}, "run_times": {"this_property": ["r²SCAN+SOC single point with band energies, 4 runs (5 atoms, 108 k-points): from 10 s (bands at 14 k-points) to 23 s (bands at 77 k-points) on 4 vCPUs (Intel Xeon), summing to 58 s.", "r²SCAN+SOC single point with band energies (5 atoms, 108 k-points, bands at 88 k-points): 8 s on 16 vCPUs (Intel Xeon).", "Gaussian-process model of a hybrid's correction to the bands, 3 runs: 1 to 2 s each on 4 vCPUs (AMD EPYC), summing to 5 s.", "HSE06+SOC single point with band energies, 2 runs (5 atoms, 54 k-points, light settings): 14 s (bands at 20 k-points) and 40 s (bands at 28 k-points) on 16 vCPUs (Intel Xeon).", "BoltzTraP2, band interpolation and Boltzmann transport (5 atoms, 3 bands, 167 irreducible k-points): 5 s on 4 vCPUs (AMD EPYC).", "BoltzTraP2, band interpolation and search for valleys (5 atoms, 3 bands, 167 irreducible k-points): 3 s on 4 vCPUs (AMD EPYC).", "Together these used 21 vCPU-minutes."]}}